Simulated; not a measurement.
{"formula": "GdCr4Al8", "space_group": "I4/mmm", "property": "Mössbauer parameters", "of": {"nucleus": "155Gd"}, "method": {"name": "r²SCAN", "program": "dft", "known_error": "In our tests its isomer shifts missed 17 measured ones by 0.02 mm/s on average, of a range of 0.7."}, "notes": ["The parameters are for atoms at rest. Velocities are for the γ ray of 86.5 keV. The coupling is eQVzz, for the ground level's tabulated quadrupole moment Q of +1270 mb (Stone, IAEA, INDC(NDS)-0833, 2021).", "The isomer shift is against a source in SmPd₃, from the density at the nucleus by a straight line that is fitted to the measured shifts of 17 sites. Thirteen of those sites are in closely related silicides, and none is in an oxide. In our tests on three metals, Vzz was 0.4 to 1.6 times the measured one.", "Spin–orbit coupling is left out, which can move the gradients at and beside Gd. In our tests it moved some heavy elements' by next to nothing, and Bi's in Bi₂Se₃ by over half.", "The gradients are those of the magnetic state, whose order, uneven filling of the orbitals or slight distortion can give a site a gradient or an asymmetry that the structure's symmetry forbids.", "The remaining notes are on the crystal's structure and ground state.", "r²SCAN puts the magnetic metals Cr, Fe and Co too low in energy beside many of their compounds, so one that has been made can seem unstable, most of all where that element is among its competing phases.", "r²SCAN can give a metal moments that are too large, or that the real one lacks, and can choose the wrong order."], "caution": "The crystal's structure or ground state is in some doubt; see the notes after the results.", "structure": {"cell": {"a": 9.035, "c": 5.194}, "sites": [["Gd", "2a", 0, 0, 0], ["Cr", "8f", 0.25, 0.25, 0.25], ["Al", "8i", 0.3491, 0, 0], ["Al", "8j", 0.2742, 0.5, 0]], "relaxed_in": "r²SCAN", "starting_structure": "a calculated one from the Materials Project"}, "values": {"sites": {"Gd": {"isomer_shift_mm_per_s": 0.51, "quadrupole_coupling_mm_per_s": 4.29, "Vzz_1e21_V_per_m2": 9.75, "asymmetry": 0, "Vzz_axis": "along c"}}}, "ground_state": {"method": "r²SCAN", "program": "dft", "energy_above_hull_meV_per_atom": 2, "magnetic_order": "antiferromagnetic"}, "notes_on_the_results": {"notes": ["No hyperfine field is given, since in our tests at Eu and Gd its contact part was 3 to 8 times the whole measured field.", "The remaining notes are on the crystal's structure and ground state.", "In its magnetic order, a distortion shifts atoms by up to 0.03 Å, which is averaged out in the structure that is given."]}, "run_times": {"this_property": ["r²SCAN single point with electric field gradients, 2 runs (26 atoms, spin-polarised): 37 s (128 k-points) and 62 s (250 k-points) on 16 vCPUs (AMD EPYC)."]}}